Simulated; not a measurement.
{"formula": "Ba3LuB9O18", "space_group": "P6_3/m", "property": "band gap under pressure", "method": {"name": "r²SCAN, from cells of slightly less and more volume with the shape and atoms relaxed, at 0 K", "program": "dft", "known_error": "In our tests of r²SCAN on nine mostly stiff crystals without moments, the gap's dE/d ln V was on average 1.0 eV from the measured one and its dE/dP 7 meV per GPa, though a soft crystal's error per GPa can be many times that."}, "notes": ["The remaining notes are on the crystal's structure and ground state.", "The gap in r²SCAN is typically 20 to 30% too narrow, by our tests."], "structure": {"cell": {"a": 7.202, "c": 16.701}, "sites": [["Ba", "2a", 0, 0, 0.25], ["Ba", "4f", "1/3", "2/3", 0.1291], ["Lu", "2b", 0, 0, 0], ["B", "6h", 0.495, 0.1161, 0.25], ["B", "12i", 0.1661, 0.4481, 0.5812], ["O", "6h", 0.0823, 0.415, 0.25], ["O", "6h", 0.4576, 0.2901, 0.25], ["O", "12i", 0.0066, 0.2471, 0.5813], ["O", "12i", 0.1223, 0.6174, 0.5805]], "relaxed_in": "r²SCAN", "starting_structure": "a calculated one from the Materials Project"}, "values": {"gap_slope_with_pressure_meV_per_GPa": 97.4, "gap_slope_with_log_volume_eV": -4.94, "least_direct_gap_slope_with_log_volume_eV": -5.11, "hydrostatic_bulk_modulus_GPa": 50.7}, "ground_state": {"method": "r²SCAN", "program": "dft", "energy_above_hull_meV_per_atom": 3, "band_gap_eV": 6.02, "magnetic_order": "none"}, "notes_on_the_results": {"notes": ["With 2% less and more volume (steps of 0.02 in ln V), and the shape and atoms relaxed, the pressure changes by +1.07 and −0.96 GPa, which is a bulk modulus of 50.7 GPa. Each 1% of volume changes a by 0.14% and c by 0.72%.", "The r²SCAN gap changes by +97 meV when squeezed and by −100 meV when stretched, so dE/d ln V is −4.94 eV and dE/dP is 97.4 meV per GPa.", "The least direct gap changes by +99 meV when squeezed and by −106 meV when stretched, so its dE/d ln V is −5.11 eV and its dE/dP is 100.7 meV per GPa."]}, "run_times": {"this_property": ["r²SCAN relaxation in a fixed cell, 5 runs (62 atoms, 75 k-points): from 18 s (2 steps) to 44 s (5 steps) on 16 vCPUs (AMD EPYC), summing to 2.4 min.", "r²SCAN single point with band energies, 3 runs (62 atoms, 32 k-points, bands at 16 k-points): 15 to 26 s each on 16 vCPUs (AMD EPYC), summing to 60 s.", "Together these used 54 vCPU-minutes."]}}